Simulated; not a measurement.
{"formula": "AgCuGa2Te2Se2", "space_group": "C2", "property": "point defect", "of": {"defect": "Si on Ga's site", "site": ["Ga", "2a", 0, 0.5096, 0]}, "method": {"name": "HSE06 supercell at one k-point, with the atoms held where r²SCAN+rVV10 left them after a search in PBEsol, and corrected for its size", "program": "VASP 6.6.1, with our DFT code for the band gap and the permittivities, and pydefect 0.10.1 for the correction", "known_error": "Twenty donors' levels were 0.13 eV from measured ones on average, but the eight deeper than 0.1 eV were 0.3 off and the worst 1.2."}, "notes": ["Charges from +1 to −1 were calculated, in a supercell of 48 atoms whose images lie 11.1 Å apart. There, at one mean-value k-point, away from Γ, VASP relaxed 13 defect structures with PBEsol, and then, with r²SCAN+rVV10, the best at each charge that the defect held. A relaxation stops, often at its first step in the second functional, once it is predicted to gain under 4 meV more in the first or 8 meV in the second, and that gain is counted. One that runs out of steps may have up to 50 meV left. The size correction (after Kumagai and Oba) uses a static permittivity of 12.0 to 12.6 by axis. Of two sites it is on the one that is lowest at a charge of +1, by 0.12 eV in PBEsol. Its other charges were started only there, and on another site its levels may differ.", "Only the nearest neighbours are listed, so longer bonds may be left out.", "A shallow level's depth isn't the hybrid's own, since the model takes its mass and permittivity from the study in r²SCAN.", "The remaining notes are on the crystal's structure and ground state.", "r²SCAN+rVV10 puts Cu's and Ag's filled d levels too high, so such a compound's gap is typically 0.6 to 1.1 eV too narrow, and can close.", "With spin–orbit coupling a gap in r²SCAN+rVV10 is usually too narrow, so it needn't be nearer the real one than the gap without."], "values": {"host_band_gap_eV": 1.19, "stable_charges": [1, 0], "transition_levels": [{"charges": "+1/0", "above_valence_band_eV": 1.19, "below_conduction_band_eV": 0.0, "kind": "shallow donor"}]}, "structure": {"cell": {"a": 8.38, "b": 11.56, "c": 5.911, "beta": 134.21}, "sites": [["Ag", "2a", 0, 0, 0], ["Cu", "2b", 0, 0.7792, 0.5], ["Ga", "2a", 0, 0.5096, 0], ["Ga", "2b", 0, 0.2717, 0.5], ["Te", "4c", 0.2378, 0.6477, 0.9853], ["Se", "4c", 0.2315, 0.3855, 0.466]], "relaxed_in": "r²SCAN+rVV10", "starting_structure": "a calculated one from the Materials Project"}, "ground_state": {"method": "r²SCAN+rVV10", "program": "our DFT code", "energy_above_hull_meV_per_atom": 34, "magnetic_order": "none"}, "notes_on_the_results": {"notes": ["VASP then ran HSE06 on three of the defect's structures and on the perfect cell, with the atoms held. Those are the states that were stable in r²SCAN or might become so, and the hybrid hasn't tested any other charge. The valence-band top is the perfect cell's highest level, moved by r²SCAN's step from its k-point to the true top, and the gap of 1.2 eV is HSE06's by our DFT code. These values leave out spin–orbit coupling, which narrows the ground state's gap by 0.12 eV.", "As the Fermi level rises through the gap, the defect's charge goes from +1 to 0. (+1/0) is shallow: no deeper state of its electron was found, and a hydrogen-like model with a calculated band mass of 0.11 free-electron masses binds it by under 0.01 eV. No negative state was found to be stable in the gap (though the crossing (+1/−1) lies only 0.28 eV inside the conduction band).", "Counting from the valence-band top, the study from r²SCAN+rVV10's energies, in the same gap, has (+1/0) shallow, under 0.01 eV from the conduction-band bottom by a hydrogen-like model.", "At a charge of +1, it has 2 Se at 2.33 Å and 2 Te at 2.54 Å, where Ga had 2 Se at 2.44 Å and 2 Te at 2.60 Å."]}, "run_times": {"this_property": ["Our DFT code, r²SCAN single point, 2 runs (8 atoms): 11 s (48 k-points) and 45 s (200 k-points) on 4 vCPUs (Intel Xeon).", "Our DFT code, r²SCAN single point with band energies, 3 runs (8 atoms): from 13 s (112 k-points, bands at 4 k-points) to 39 s (120 k-points, bands at 180 k-points) on 4 vCPUs, summing to 75 s.", "Our DFT code, HSE06 single point with band energies (8 atoms, 75 k-points, bands at 2 k-points): 1.9 min on 16 vCPUs (Intel Xeon 6975P-C).", "Our DFT code, r²SCAN DFPT Γ-point phonons, permittivity and Born charges with their ground state (8 atoms, 200 k-points, further k-points of its own for the field's response): 2.9 min on 16 vCPUs (AMD EPYC).", "pydefect, finite-size charge corrections, 14 runs: 1 to 2 s each on 4 vCPUs (AMD EPYC), summing to 20 s.", "Its runs, timed or not, include those on the perfect crystal, and the semilocal search for the defect's structures."]}}